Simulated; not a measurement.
{"formula": "CoTeBr", "space_group": "R3m", "property": "refractive index and optical absorption", "method": {"name": "r²SCAN+rVV10 by independent particles, moved to HSE06's gap, without excitons, local fields, phonons or spin–orbit coupling", "program": "dft"}, "notes": ["The onsets share the error of HSE06's gap. In our tests on eight compounds of Cr, Fe, Co or Ni without moments, HSE06's gap was always wider than the measured one, by 0.5 to 2.3 eV, about as much as it lay above plain r²SCAN's.", "Coordinates of k are in the reciprocal axes of the conventional cell.", "The remaining notes are on the crystal's structure and ground state.", "With spin–orbit coupling a gap in r²SCAN+rVV10 is usually too narrow, so it needn't be nearer the real one than the gap without."], "caution": "Some of these results are doubtful; see the notes after them.", "structure": {"cell": {"a": 3.592, "c": 18.802}, "sites": [["Co", "3a", 0, 0, 0], ["Te", "3a", 0, 0, 0.2592], ["Br", "3a", 0, 0, 0.742]], "relaxed_in": "r²SCAN+rVV10", "starting_structure": "a calculated one from the Open Quantum Materials Database"}, "values": {"refractive_index_at_long_wavelengths": 2.92, "electronic_permittivity": 8.51, "refractive_index_at_589_nm": 3.33, "refractive_index_at_589_nm_by_polarisation": {"across c": 3.54, "along c": 2.87}, "birefringence_at_long_wavelengths": 0.51, "birefringence_at_589_nm": 0.673, "abbe_number": null, "onset_of_direct_absorption_at_1_per_μm_eV": 2.56, "onset_above_band_gap_eV": 1.02, "onset_of_direct_absorption_at_10_per_μm_eV": 2.67, "direct_absorption_at_589_nm_per_μm": 0, "efficiency_of_an_ideal_solar_cell_0.5_μm_thick_by_direct_absorption_percent": 6.1}, "ground_state": {"method": "r²SCAN+rVV10", "program": "dft", "energy_above_hull_meV_per_atom": 114, "magnetic_order": "none"}, "notes_on_the_results": {"notes": ["The shift to HSE06's gap, of 1.37 eV, is probably set by d or f levels. It would then be false for the other transitions, and this spectrum far from the real one.", "Every transition is moved up by 1.37 eV, which makes the least direct gap 2.56 eV, as in HSE06. The band gap in HSE06 is 1.54 eV, and without phonons nothing is absorbed between the two.", "The transition across r²SCAN+rVV10's least direct gap, at a point near k = (0.25, 0.25, 0), is weak: its Kane energy 2|p|²/m is 0.29 eV, as a mean over polarisations. The first transition at that point whose mean Kane energy is 1 eV or more lies 2.39 eV higher.", "Up to 10 eV, the mean ε₂, smoothed by 0.1 eV, has peaks of 12 at 3.5 eV, 15 at 4.2 eV, 9.0 at 5.3 eV and 5.2 at 7.8 eV.", "The mean index rises by 0.7327 from 656 to 486 nm, for an Abbe number of 3.2, which doesn't count, since the crystal absorbs at or near those wavelengths.", "Sunlight (AM1.5G) offers 27.6 mA/cm² above the band gap of 1.54 eV, of which a film 500 nm thick on a mirror, with no reflection at its front, absorbs 5.5 by direct transitions. With only the radiative loss of a perfect absorber with that gap, a film's efficiency would be 6.1%. With so indirect a gap a real film also absorbs with a phonon's help, as silicon does, and could be far more efficient. That is as uncertain as the absorption near the edge.", "The shift exceeds the gap that it corrects, so the strength of the absorption near the edge is uncertain. Local fields would lower the index and the absorption most for light polarised perpendicular to its layers. In our tests on four layered semiconductors, that index less the one within the layers was 0.2 to 0.6 too high, so a large birefringence may be half the real one, and a small one many times too small or of the wrong sign. If p, d or f levels of Te form a band edge, spin–orbit coupling mixes them, which can brighten a weak or forbidden transition, though not one that parity forbids.", "Spin–orbit coupling, which is left out, narrows the least direct gap by 0.22 eV, and may move the onsets by as much.", "If this gap lies between the filled and the empty d levels of Co, HSE06 may overstate it, since in pyrite it sets such levels over 1 eV farther apart than GW does (Zhang and Jiang, 2021, Front. Chem. 9, 747972). The onsets would then be too high, and the index too low.", "The remaining notes are on the crystal's structure and ground state.", "Another structure of this formula, one from OQMD in space group C2/m, lies 11 meV per atom below the crystal.", "At its size, the gap in r²SCAN+rVV10 is typically 20 to 40% too narrow, by our tests, and can be under half the real one."], "on_the_method": {"known_error": "In our test on pyrite, in which so large a shift was set by d levels, this method put the edge of absorption over 1 eV too high."}}, "run_times": {"this_property": ["HSE06 single point with band energies (3 atoms, 256 k-points, bands at 4 k-points): 10 s on 16 vCPUs (AMD EPYC).", "r²SCAN+rVV10 single point with independent-particle optics (3 atoms, 500 k-points, 39 bands, k·p interpolation between the k-points): 11 s on 4 vCPUs (AMD EPYC).", "r²SCAN+rVV10 single point with independent-particle optics (3 atoms, 500 k-points, 1 k-point for the optics, 11 empty bands): 7 s on 4 vCPUs (AMD EPYC).", "Together these used 3.9 vCPU-minutes."]}}